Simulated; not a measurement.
{"formula": "NbNi9In2", "space_group": "P4/mmm", "property": "plasma frequency and Fermi velocity", "method": {"name": "r²SCAN", "program": "The DFT code and BoltzTraP2 26.3.1", "known_error": "In our tests on 28 metals, its plasma frequencies missed the measured ones by 13% in the median and were mostly too high, most of all in the magnets Fe and FeSn, at 1.7 and 2.6 times the measured."}, "notes": ["BoltzTraP2 interpolated the bands from 355 irreducible k-points. The sums over the Fermi surface are at 300 K, without spin–orbit coupling. The plasma frequency is Drude's, unscreened. All electrons are taken to have one mean free path λ, which isn't calculated. Correlations that make electrons heavier are left out.", "These are the figures of the magnetic order that is given, and can change much with that order."], "caution": "The crystal's structure or ground state is in some doubt; see the notes after the results.", "structure": {"cell": {"a": 3.677, "c": 10.996}, "sites": [["Nb", "1a", 0, 0, 0], ["Ni", "1c", 0.5, 0.5, 0], ["Ni", "2e", 0, 0.5, 0.5], ["Ni", "2h", 0.5, 0.5, 0.3318], ["Ni", "4i", 0, 0.5, 0.1595], ["In", "2g", 0, 0, 0.3322]], "relaxed_in": "r²SCAN", "starting_structure": "a calculated one, made by putting other elements into a structure from the Materials Project or the Crystallography Open Database and relaxing it with the learned potential PET-OMat"}, "values": {"plasma_frequency_eV": 2.51, "rms_fermi_velocity_1e5_m_per_s": 2.28, "resistivity_times_mean_free_path_1e-16_ohm_m2": 23.0, "lowest_plasma_frequency_eV": 2.11, "highest_plasma_frequency_eV": 2.68, "resistivity_times_mean_free_path_along_best_axis_1e-16_ohm_m2": 20.9, "resistivity_times_mean_free_path_along_worst_axis_1e-16_ohm_m2": 28.9, "spin_polarisation_of_current_percent": 11}, "ground_state": {"method": "r²SCAN", "program": "dft", "energy_above_hull_meV_per_atom": 19, "magnetic_order": "ferromagnetic", "kind_of_order_is_decided_in_this_method": false}, "notes_on_the_results": {"notes": ["The plasma frequency is 2.68 eV in the ab plane and 2.11 along c, with a root mean square of 2.51.", "The resistivity times λ is 20.9 × 10⁻¹⁶ Ω m² in the ab plane and 28.9 along c, with a harmonic mean of 23.0.", "The mean plasma frequency is 1.87 eV for the majority spin and 1.67 eV for the minority spin, which add in squares. In these sums the two spins have 0.07 and 0.50 states per eV and atom, with root-mean-square velocities of 4.81 and 1.63 × 10⁵ m/s. With one relaxation time, the current's spin polarisation is 11%, in favour of the majority spin.", "The remaining notes are on the crystal's structure and ground state.", "The magnetic order is undecided, since the lowest states are too close to rank with confidence. DFT often gives a metal weak moments that the real one lacks, so this one's may not be real."]}, "run_times": {"this_property": ["r²SCAN single point with band energies, 5 runs (12 atoms, 784 k-points, spin-polarised): from 24 s (bands at 60 k-points) to 56 s (bands at 320 k-points) on 16 vCPUs (AMD EPYC), summing to 3.0 min.", "BoltzTraP2, band interpolation and Boltzmann transport, 3 runs (12 atoms, 21 bands): from 6 s (60 irreducible k-points) to 8 s (355 irreducible k-points) on 4 vCPUs (AMD EPYC), summing to 20 s.", "Together these used 50 vCPU-minutes."]}}